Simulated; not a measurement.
{"formula": "InVO4", "space_group": "Pnc2", "property": "relaxed structure and formation energy", "method": {"name": "r²SCAN", "program": "dft", "known_error": "On oxides and halides in our tests, it missed measured formation enthalpies by 0.07 eV per atom and volumes by 1% on average. Its competing phases and elements may have used any of our builds. Put on one zero, their energies agreed within 0.13 meV per atom in nine of ten, but about one magnetic run in fifty ended in another state."}, "notes": ["A learned potential took the relaxation's first steps, and DFT finished it. No distortion of lower symmetry was looked for, except any that an order of spins or orbitals brings, so the crystal may be unstable against one.", "The hull is built from a list of measured and predicted phases of these elements, in the same method. Most of those were relaxed by a learned potential and then loosely by DFT, which in a few left the potential's cell as it was.", "In our tests the cohesive energies of 22 transition metals missed by 0.4 eV per atom on average, and a compound carries its elements' errors in proportion.", "A label such as O1 counts that element's sites, in the structure's order.", "The formation energy is relative to tetragonal In, bcc V and O₂ molecules.", "In our tests on thirteen oxides of pentavalent V, the gap in r²SCAN was from 13% narrower than the measured one to 30% wider, and more often wider."], "values": {"formation_energy_eV_per_atom": -2.22, "energy_above_hull_meV_per_atom": 60, "cohesive_energy_eV_per_atom": 5.29, "band_gap_eV": 2.57, "gap_is_direct": false, "least_direct_gap_eV": 2.69, "density_g_per_cm3": 5.58, "volume_Å3_per_atom": 11.39, "magnetic_order": "none", "dimensions_of_bonding": 3, "is_polar": true, "nearest_neighbours_Å": {"V–O": 1.7, "In–O": 2.13}, "neighbours": {"In": "6 O (2 at 2.13, 2 at 2.15 and 2 at 2.19 Å) [InO₆ octahedron, angles 75 to 109°]", "V": "6 O (2 at 1.70, 2 at 1.81 and 2 at 2.37 Å)", "O1": "1 V at 1.81 Å and 2 In at 2.13 and 2.19 Å", "O2": "2 V at 1.70 and 2.37 Å and 1 In at 2.15 Å"}, "shortest_distances_of_other_pairs_Å": {"In–V": 3.34, "In–In": 3.75, "V–V": 3.75}, "lowest_mixture_of_other_formulas": [{"formula": "InV3O9", "space_group": "C2/c", "share_of_atoms": 0.722, "formation_energy_eV_per_atom": -2.385, "structure_is_from": "Alexandria"}, {"formula": "In2O3", "space_group": "Ia-3", "share_of_atoms": 0.278, "formation_energy_eV_per_atom": -1.851, "structure_is_from": "the Materials Project"}], "energy_above_that_mixture_meV_per_atom": 16}, "measured": ["Measured on InVO4 (phase not stated): density 4.61 g/cm³ (crystalline phase).", "Measured on VInO4 (Cmcm): volume 13.53 Å³/atom (diffraction)."], "structure": {"cell": {"a": 4.983, "b": 4.666, "c": 5.879}, "sites": [["In", "2a", 0, 0, 0], ["V", "2b", 0.5, 0, 0.3796], ["O", "4c", 0.2053, 0.1985, 0.2897], ["O", "4c", 0.35, 0.7393, 0.057]], "relaxed_in": "r²SCAN", "before_relaxation": {"source": "a calculated one from the Alexandria database", "space_group": "Pnc2", "cell": {"a": 5.093, "b": 4.712, "c": 5.929}, "sites": [["In", "2a", 0, 0, 0], ["V", "2b", 0.5, 0, 0.3732], ["O", "4c", 0.2028, 0.1987, 0.2893], ["O", "4c", 0.3527, 0.7434, 0.0559]]}}, "notes_on_the_results": {"notes": ["Through its 6 O, In shares edges with 2 V, and corners with 4 In (In–O–In 120°) and 4 V. Through its 6 O, V shares edges with 2 In, and corners with 4 In and 4 V (V–O–V 133°).", "The crystal lies 60 meV per atom above another structure of this formula, a measured one (COD 2106117) in space group Cmcm. That structure has a formation energy of −2.281 eV per atom and 13.6 Å³ per atom, and is listed with 12 atoms in its primitive cell. On its own mesh of k-points, that structure's gap is 3.6 eV in r²SCAN.", "No moments survive from a start with parallel spins.", "The band gap is indirect, from a point near k = (0.22, 0, 0) to the zone-boundary point k = (0, 0, 0.5). The least direct gap lies at a point near k = (0.23, 0.23, 0). Here k is in the reciprocal axes of the conventional cell."]}, "run_times": {"relaxation_and_ground_state": ["The learned potential PET-OMat, first guess at the structure, which DFT may not use (12 atoms): 7 s on 4 vCPUs (AMD EPYC).", "r²SCAN single point, 2 runs (12 atoms): 14 s (72 k-points, spin-polarised) and 15 s (256 k-points) on 4 vCPUs (AMD EPYC).", "r²SCAN relaxation (12 atoms, 72 k-points, 5 steps): 14 s on 4 vCPUs (AMD EPYC).", "r²SCAN single point with band energies, 3 runs (12 atoms, 72 k-points): from 11 s (bands at 25 k-points) to 19 s (bands at 96 k-points) on 4 vCPUs (AMD EPYC), summing to 43 s.", "Together these used 6.2 vCPU-minutes."]}}